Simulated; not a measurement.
{"formula": "AgInGa2Cl8", "space_group": "P-3", "property": "band gap", "method": {"name": "HSE06, without phonons or spin–orbit coupling, but for the values that name the coupling", "program": "dft"}, "structure": {"cell": {"a": 6.28, "c": 9.135}, "sites": [["Ag", "1a", 0, 0, 0], ["In", "1b", 0, 0, 0.5], ["Ga", "2d", "1/3", "2/3", 0.2561], ["Cl", "2d", "1/3", "2/3", 0.4949], ["Cl", "6g", -0.0016, 0.3388, 0.1834]], "relaxed_in": "r²SCAN+rVV10", "starting_structure": "a calculated one from the Alexandria database"}, "values": {"band_gap_eV": 4.73, "gap_type": "indirect", "valence_top_at": "M", "conduction_bottom_at": "Γ", "least_direct_gap_eV": 4.81, "least_direct_gap_at": "Γ", "band_gap_with_spin_orbit_eV": 4.71}, "ground_state": {"method": "r²SCAN+rVV10", "program": "dft", "energy_above_hull_meV_per_atom": 17, "band_gap_eV": 3.64, "magnetic_order": "none"}, "notes_on_the_results": {"notes": ["The gap with spin–orbit coupling is HSE06's, less the 0.02 eV that the coupling takes from the gap in r²SCAN on this structure."], "on_the_method": {"known_error": "In our tests on ten ionic halides to which it gave 4 to 6 eV, HSE06 was 1.1 to 2.6 eV narrower than the measured band gap."}}, "run_times": {"this_property": ["HSE06 single point with band energies (12 atoms, 18 k-points, bands at 2 k-points): 18 s on 16 vCPUs (Intel Xeon).", "r²SCAN single point, 2 runs (12 atoms): 9 s (36 k-points) and 20 s (150 k-points) on 4 vCPUs (Intel Xeon).", "r²SCAN single point with band energies, 2 runs (12 atoms, 36 k-points): 12 s (bands at 10 k-points) and 20 s (bands at 39 k-points) on 4 vCPUs (Intel Xeon).", "r²SCAN+SOC single point with band energies (12 atoms, 36 k-points, with a search for the band edges over many further k-points): 16 s on 16 vCPUs (Intel Xeon).", "Together these used 13 vCPU-minutes.", "Of these, the runs added for a study of the band edges with spin–orbit coupling (methods run: r²SCAN, r²SCAN+SOC) used 8.3 vCPU-minutes.", "A calculation may also rest on runs that weren't added for it."]}}